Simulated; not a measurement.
{"material": "amorphous Al₂O₃ on InAlAs₂", "family": "amorphous insulators on silicon, germanium and other cubic channels", "design": {"channel": "InAlAs2", "host": "Al", "guest": null, "share": 0.1, "nitrogen": 0}, "what": "one periodic stack of amorphous Al₂O₃ and InAlAs₂(001), with two interfaces", "formula": "Al92In24As40O114", "method": "A stack is periodic, with two abrupt interfaces on InAlAs₂(001), and has no native oxide, interlayer, hydrogen or fixed charge. Both of the channel's faces end in Al and In. The insulator has just enough extra anions to take the electrons of the faces' cut bonds. The channel is an unstrained, ordered cell of eight atoms, and not a random alloy. The insulator was melted and quenched between the faces by the learned potential PET-MAD, with every mass set to 25 u, under restraints that keep the channel whole, its back bonds free of anions, the anions apart and the film unpolarised. Then r²SCAN relaxed it for up to about eight steps at one k-point, with the channel's inner planes held, and lined up the two sides by the potentials at their atoms. The insulator's edges are medians over 6 cells of the glass alone, which PET-MAD quenched and r²SCAN relaxed. They are from PBE0 with 1/ε∞ of exact exchange, in one snapshot of PET-MAD's zero-point and 300 K vibrations. The channel's edges are HSE06's at r²SCAN's lattice, with the valence edge raised as spin–orbit coupling raises r²SCAN's. The code is our DFT code, but for the channel's lattice and spin–orbit shift and the glass's ε∞, which are VASP's.", "check_against_measurements": {"summary": "This method failed its check, against internal photoemission from one group on 12 channels and photoemission from seven groups on silicon. Between channels, a change in the insulator's conduction edge over the channel's valence edge was 0.68 eV off (root mean square), where 0.5 was allowed and predicting no change gives 0.70. A change of insulator was 0.69 eV off for electrons, against 0.64, and 0.87 for holes, against 0.92. Without silica, both were about twice as far off as predicting no change. Against internal photoemission, the conduction edges of insulators other than silica lay 0.5 eV too low on silicon, on average, and 0.5 eV too high on germanium. Barriers for holes were 0.7 eV too high on average, and Al₂O₃'s and HfO₂'s on silicon 0.9 to 2.3 eV too high. Nine of the alloy channels weren't compared, SiGe among them. The channel's gap, which the barrier for electrons subtracts, is unchecked, as are the density, the permittivity and the bonds.", "properties": {}}, "caveats": ["The potential feels no long-range field, and it sets where the ions near the interface end up, and so the interface's dipole. Melting eight pairs again in r²SCAN moved their mean barriers by up to 0.7 eV, and the standard errors leave that out.", "A stack has a gap if r²SCAN gives it over 0.3 eV at its one k-point. The others are averaged in, and the mean is unsound if they are the majority.", "By our own rule, a cell is partly crystallised if its cations' strongest Bragg peak is over half a perfect crystal's. Glassy ones have 0.15 to 0.4 of it, and some lie between.", "The hybrid's gaps of these glasses can miss those of real films by about 2 eV either way. Silica's is 9.9 eV against a measured 8.9 (Afanas'ev and Stesmans, 2000)."], "against_photoemission": "In this design's mean, the insulator's conduction edge over the channel's valence edge is 0.31 eV below one group's measured value, and the barrier for holes is 1.51 eV above what follows from that group's gap of the insulator.", "this_stack": {"electron_barrier_ev": 2.081, "hole_barrier_ev": 3.808, "r2scan_gap_at_one_k_point_ev": 1.442}, "mean_of_all_stacks": {"electron_barrier_ev": 1.977, "hole_barrier_ev": 3.912, "percent_with_a_gap": 100.0}, "partly_crystallised": false, "strongest_bragg_peak_of_the_cations": 0.149, "mean_atom_of_the_channel_faces": {"bonds_to_insulator_anions": 2.125, "bonds_to_insulator_cations": 0.438, "bonds_along_the_face": 0.0, "share_with_under_four_bonds": 0.062}, "largest_force_left_ev_angstrom": 0.055, "quench_ps": 14.1, "structure_from_learned_potential": {"lattice_angstrom": [[11.771, 0.0, 0.0], [0.0, 11.771, 0.0], [0.0, 0.0, 32.896]], "sites_fractional": [["Al", 0.0109, 0.9774, 0.4484], ["In", 0.2075, 0.2089, 0.4393], ["Al", 0.0113, 0.5145, 0.4407], ["In", 0.2081, 0.7452, 0.4387], ["Al", 0.4756, 0.0262, 0.4561], ["In", 0.7872, 0.3095, 0.4483], ["Al", 0.4713, 0.5112, 0.4619], ["In", 0.7676, 0.7692, 0.4413], ["As", 0.1105, 0.3718, 0.3989], ["As", 0.3906, 0.14, 0.4015], ["As", 0.1072, 0.884, 0.3918], ["As", 0.3805, 0.631, 0.4064], ["As", 0.6181, 0.3938, 0.4042], ["As", 0.892, 0.1325, 0.4103], ["As", 0.6038, 0.8895, 0.41], ["As", 0.889, 0.632, 0.398], ["Al", 0.9941, 0.2457, 0.3575], ["In", 0.2612, 0.0083, 0.3561], ["Al", 0.9993, 0.7506, 0.353], ["In", 0.2551, 0.5023, 0.3585], ["Al", 0.5136, 0.2621, 0.3584], ["In", 0.7499, 0.0082, 0.3626], ["Al", 0.5003, 0.7542, 0.3613], ["In", 0.7506, 0.5003, 0.3562], ["As", 0.1142, 0.125, 0.3131], ["As", 0.3858, 0.375, 0.3131], ["As", 0.1142, 0.625, 0.3131], ["As", 0.3858, 0.875, 0.3131], ["As", 0.6142, 0.125, 0.3131], ["As", 0.8858, 0.375, 0.3131], ["As", 0.6142, 0.625, 0.3131], ["As", 0.8858, 0.875, 0.3131], ["Al", 0.0, 0.0, 0.2684], ["In", 0.25, 0.25, 0.2684], ["Al", 0.0, 0.5, 0.2684], ["In", 0.25, 0.75, 0.2684], ["Al", 0.5, 0.0, 0.2684], ["In", 0.75, 0.25, 0.2684], ["Al", 0.5, 0.5, 0.2684], ["In", 0.75, 0.75, 0.2684], ["As", 0.1142, 0.375, 0.2236], ["As", 0.3858, 0.125, 0.2236], ["As", 0.1142, 0.875, 0.2236], ["As", 0.3858, 0.625, 0.2236], ["As", 0.6142, 0.375, 0.2236], ["As", 0.8858, 0.125, 0.2236], ["As", 0.6142, 0.875, 0.2236], ["As", 0.8858, 0.625, 0.2236], ["Al", 0.0, 0.25, 0.1789], ["In", 0.25, 0.0, 0.1789], ["Al", 0.0, 0.75, 0.1789], ["In", 0.25, 0.5, 0.1789], ["Al", 0.5, 0.25, 0.1789], ["In", 0.75, 0.0, 0.1789], ["Al", 0.5, 0.75, 0.1789], ["In", 0.75, 0.5, 0.1789], ["As", 0.1142, 0.125, 0.1342], ["As", 0.3858, 0.375, 0.1342], ["As", 0.1142, 0.625, 0.1342], ["As", 0.3858, 0.875, 0.1342], ["As", 0.6142, 0.125, 0.1342], ["As", 0.8858, 0.375, 0.1342], ["As", 0.6142, 0.625, 0.1342], ["As", 0.8858, 0.875, 0.1342], ["Al", 0.0054, 0.9981, 0.0913], ["In", 0.252, 0.2538, 0.086], ["Al", 0.9961, 0.4957, 0.0859], ["In", 0.251, 0.7495, 0.0915], ["Al", 0.5068, 0.9935, 0.0899], ["In", 0.7584, 0.2443, 0.0879], ["Al", 0.4956, 0.5019, 0.089], ["In", 0.753, 0.7453, 0.0883], ["As", 0.1149, 0.3829, 0.0349], ["As", 0.4019, 0.1222, 0.0468], ["As", 0.1194, 0.8728, 0.0476], ["As", 0.3822, 0.6348, 0.042], ["As", 0.6186, 0.3837, 0.0472], ["As", 0.9107, 0.1276, 0.0478], ["As", 0.6168, 0.8672, 0.0417], ["As", 0.8815, 0.6211, 0.038], ["Al", 0.0488, 0.2219, 0.9867], ["In", 0.2628, 0.9977, 0.0058], ["Al", 0.9971, 0.7644, 0.9999], ["In", 0.2001, 0.5754, 0.9999], ["Al", 0.5481, 0.2245, 0.0056], ["In", 0.7822, 0.982, 0.0093], ["Al", 0.5022, 0.7479, 0.993], ["In", 0.7077, 0.5281, 0.9948], ["O", 0.9479, 0.0845, 0.7939], ["O", 0.7253, 0.0827, 0.752], ["Al", 0.4616, 0.613, 0.8366], ["O", 0.2047, 0.5529, 0.6111], ["O", 0.3587, 0.9617, 0.4762], ["O", 0.7155, 0.4214, 0.6142], ["Al", 0.8946, 0.4401, 0.8394], ["Al", 0.4795, 0.6836, 0.6605], ["O", 0.51, 0.9503, 0.572], ["O", 0.707, 0.4962, 0.7716], ["Al", 0.6537, 0.2081, 0.751], ["Al", 0.6846, 0.7412, 0.8156], ["Al", 0.2295, 0.1333, 0.7366], ["O", 0.7471, 0.4204, 0.8501], ["Al", 0.7595, 0.3952, 0.9023], ["O", 0.4942, 0.0878, 0.6571], ["Al", 0.0307, 0.5586, 0.7711], ["Al", 0.5005, 0.8078, 0.5899], ["O", 0.0749, 0.9463, 0.9221], ["Al", 0.4566, 0.1946, 0.6902], ["Al", 0.5077, 0.0966, 0.6053], ["Al", 0.6565, 0.57, 0.6004], ["Al", 0.2379, 0.0542, 0.589], ["O", 0.9985, 0.7174, 0.6704], ["Al", 0.2314, 0.3484, 0.7143], ["Al", 0.6481, 0.6453, 0.5205], ["Al", 0.9148, 0.9402, 0.5986], ["Al", 0.445, 0.4558, 0.6592], ["Al", 0.4442, 0.3855, 0.8641], ["Al", 0.1243, 0.8222, 0.5448], ["Al", 0.1562, 0.287, 0.5385], ["O", 0.6673, 0.518, 0.5493], ["Al", 0.786, 0.1861, 0.9601], ["O", 0.9043, 0.8544, 0.9754], ["O", 0.0047, 0.7362, 0.8894], ["O", 0.9237, 0.922, 0.7342], ["O", 0.4214, 0.904, 0.8716], ["Al", 0.2977, 0.5886, 0.7274], ["O", 0.947, 0.1571, 0.8834], ["Al", 0.0844, 0.7209, 0.7148], ["Al", 0.7961, 0.4541, 0.7339], ["O", 0.3381, 0.0174, 0.7223], ["O", 0.5534, 0.1048, 0.4952], ["O", 0.4726, 0.3572, 0.4715], ["Al", 0.2456, 0.9612, 0.6863], ["O", 0.7325, 0.0999, 0.8459], ["O", 0.381, 0.7325, 0.6122], ["Al", 0.3963, 0.7847, 0.9058], ["Al", 0.09, 0.8181, 0.6449], ["Al", 0.9223, 0.9435, 0.9313], ["Al", 0.1992, 0.5625, 0.5079], ["Al", 0.8821, 0.7667, 0.8647], ["O", 0.4627, 0.3033, 0.5412], ["O", 0.7345, 0.9485, 0.5225], ["O", 0.6786, 0.1567, 0.9958], ["O", 0.1161, 0.4463, 0.5219], ["O", 0.1305, 0.4518, 0.793], ["O", 0.1729, 0.8248, 0.6907], ["O", 0.8377, 0.2736, 0.5824], ["O", 0.5402, 0.6999, 0.802], ["Al", 0.633, 0.3141, 0.6406], ["O", 0.5842, 0.7091, 0.5637], ["Al", 0.7473, 0.3901, 0.5555], ["O", 0.9534, 0.4623, 0.7328], ["Al", 0.4306, 0.0543, 0.7664], ["Al", 0.9796, 0.2727, 0.9129], ["Al", 0.5615, 0.2194, 0.9199], ["O", 0.7783, 0.7728, 0.6829], ["O", 0.9143, 0.3978, 0.8933], ["Al", 0.3565, 0.3622, 0.5103], ["O", 0.9146, 0.2669, 0.9631], ["Al", 0.8891, 0.8106, 0.7689], ["Al", 0.0062, 0.4359, 0.6823], ["O", 0.327, 0.5764, 0.8218], ["O", 0.0059, 0.2631, 0.5256], ["O", 0.3659, 0.1344, 0.5873], ["O", 0.4477, 0.4619, 0.9083], ["O", 0.3383, 0.7153, 0.747], ["O", 0.2681, 0.3535, 0.5663], ["Al", 0.1638, 0.0819, 0.9289], ["Al", 0.2239, 0.9701, 0.4953], ["Al", 0.5462, 0.5635, 0.9223], ["Al", 0.6064, 0.1702, 0.8372], ["O", 0.1275, 0.0617, 0.4681], ["Al", 0.3933, 0.2861, 0.5894], ["O", 0.9337, 0.3161, 0.8103], ["Al", 0.7729, 0.1436, 0.6002], ["O", 0.8375, 0.8971, 0.8907], ["Al", 0.8615, 0.6432, 0.661], ["O", 0.2728, 0.1117, 0.8785], ["Al", 0.9078, 0.4038, 0.6113], ["O", 0.2987, 0.1265, 0.7855], ["Al", 0.9661, 0.1755, 0.8329], ["Al", 0.9731, 0.4099, 0.5204], ["O", 0.1033, 0.703, 0.9684], ["O", 0.9048, 0.8883, 0.4686], ["Al", 0.6145, 0.0131, 0.5375], ["O", 0.4906, 0.6721, 0.8863], ["O", 0.5404, 0.5568, 0.6352], ["O", 0.1228, 0.0935, 0.985], ["O", 0.1123, 0.2362, 0.933], ["O", 0.3453, 0.3729, 0.6333], ["O", 0.7644, 0.665, 0.6179], ["Al", 0.7003, 0.693, 0.7189], ["O", 0.5319, 0.2601, 0.6087], ["O", 0.5672, 0.7974, 0.6387], ["Al", 0.1963, 0.4099, 0.617], ["O", 0.2962, 0.0148, 0.9438], ["O", 0.4673, 0.9044, 0.7777], ["Al", 0.7162, 0.8043, 0.636], ["O", 0.8839, 0.4609, 0.5584], ["O", 0.7753, 0.9174, 0.6111], ["O", 0.8736, 0.8624, 0.8183], ["O", 0.2141, 0.6853, 0.5387], ["O", 0.7655, 0.6812, 0.8531], ["O", 0.5309, 0.3423, 0.6806], ["O", 0.1165, 0.2209, 0.8267], ["O", 0.8355, 0.0502, 0.9519], ["Al", 0.559, 0.2628, 0.5034], ["O", 0.1388, 0.8446, 0.4892], ["O", 0.772, 0.7249, 0.5047], ["O", 0.9187, 0.3255, 0.6624], ["O", 0.1501, 0.4019, 0.6736], ["O", 0.38, 0.5764, 0.6823], ["O", 0.4898, 0.2682, 0.9613], ["O", 0.997, 0.9356, 0.6448], ["Al", 0.9919, 0.2099, 0.5767], ["O", 0.551, 0.714, 0.7131], ["O", 0.7301, 0.1974, 0.6489], ["O", 0.3252, 0.3346, 0.8333], ["O", 0.7516, 0.3071, 0.7227], ["O", 0.2508, 0.2619, 0.497], ["Al", 0.2792, 0.453, 0.8014], ["O", 0.212, 0.9527, 0.5489], ["O", 0.2339, 0.9779, 0.6345], ["O", 0.5689, 0.6292, 0.9714], ["O", 0.9639, 0.8638, 0.5538], ["Al", 0.25, 0.6769, 0.5926], ["O", 0.541, 0.2742, 0.8698], ["O", 0.9415, 0.5542, 0.8129], ["O", 0.5236, 0.476, 0.8304], ["O", 0.7492, 0.7485, 0.7653], ["O", 0.5016, 0.0787, 0.8168], ["O", 0.5248, 0.0835, 0.9056], ["O", 0.9425, 0.5228, 0.6439], ["O", 0.1317, 0.0451, 0.7082], ["O", 0.9122, 0.0872, 0.592], ["Al", 0.8451, 0.8561, 0.517], ["Al", 0.6493, 0.4202, 0.8105], ["O", 0.6509, 0.8819, 0.8331], ["O", 0.1181, 0.6005, 0.4636], ["O", 0.138, 0.78, 0.5982], ["O", 0.6884, 0.4995, 0.9298], ["O", 0.6326, 0.2752, 0.7976], ["O", 0.7124, 0.2633, 0.9223], ["Al", 0.8655, 0.056, 0.7535], ["O", 0.1368, 0.1584, 0.5728], ["O", 0.4401, 0.8198, 0.9548], ["O", 0.5139, 0.1624, 0.7383], ["Al", 0.832, 0.2297, 0.6865], ["O", 0.9154, 0.4346, 0.4715], ["Al", 0.3885, 0.0316, 0.9016], ["O", 0.7719, 0.5682, 0.6992], ["Al", 0.7756, 0.9613, 0.8474], ["Al", 0.1179, 0.7858, 0.9169], ["Al", 0.2611, 0.1897, 0.8333], ["O", 0.7017, 0.308, 0.5108], ["Al", 0.9958, 0.9992, 0.6944], ["O", 0.2543, 0.7588, 0.9039], ["Al", 0.5117, 0.9324, 0.8296], ["O", 0.1459, 0.5915, 0.7276], ["O", 0.1381, 0.2627, 0.7442], ["Al", 0.072, 0.3158, 0.7884], ["O", 0.5728, 0.6055, 0.4782], ["O", 0.3126, 0.2293, 0.702], ["Al", 0.4703, 0.7638, 0.758], ["O", 0.311, 0.4442, 0.746], ["O", 0.3368, 0.507, 0.4958], ["O", 0.0525, 0.3453, 0.5996], ["O", 0.997, 0.7116, 0.7579], ["O", 0.9101, 0.117, 0.7043], ["O", 0.6464, 0.1105, 0.5762]]}, "structure_after_r2scan": {"lattice_angstrom": [[11.771, 0.0, 0.0], [0.0, 11.771, 0.0], [0.0, 0.0, 32.896]], "sites_fractional": [["Al", 0.0023, 0.9789, 0.448], ["In", 0.2026, 0.2031, 0.4404], ["Al", 0.0067, 0.5099, 0.4414], ["In", 0.2024, 0.741, 0.4399], ["Al", 0.4695, 0.0236, 0.4572], ["In", 0.7813, 0.3062, 0.4494], ["Al", 0.4633, 0.5083, 0.4638], ["In", 0.7635, 0.768, 0.4417], ["As", 0.109, 0.3687, 0.3999], ["As", 0.3877, 0.1394, 0.4026], ["As", 0.1046, 0.8826, 0.393], ["As", 0.3764, 0.6296, 0.4078], ["As", 0.6147, 0.3914, 0.405], ["As", 0.8872, 0.1331, 0.4102], ["As", 0.5996, 0.8869, 0.4103], ["As", 0.8862, 0.6312, 0.399], ["Al", 0.9932, 0.2454, 0.3573], ["In", 0.2595, 0.0062, 0.3568], ["Al", 0.9981, 0.7493, 0.3536], ["In", 0.2535, 0.5006, 0.3591], ["Al", 0.511, 0.2603, 0.3586], ["In", 0.7472, 0.0051, 0.3626], ["Al", 0.4974, 0.7512, 0.3614], ["In", 0.7489, 0.4983, 0.3567], ["As", 0.1142, 0.125, 0.3131], ["As", 0.3858, 0.375, 0.3131], ["As", 0.1142, 0.625, 0.3131], ["As", 0.3858, 0.875, 0.3131], ["As", 0.6142, 0.125, 0.3131], ["As", 0.8858, 0.375, 0.3131], ["As", 0.6142, 0.625, 0.3131], ["As", 0.8858, 0.875, 0.3131], ["Al", 0.0, 0.0, 0.2684], ["In", 0.25, 0.25, 0.2684], ["Al", 0.0, 0.5, 0.2684], ["In", 0.25, 0.75, 0.2684], ["Al", 0.5, 0.0, 0.2684], ["In", 0.75, 0.25, 0.2684], ["Al", 0.5, 0.5, 0.2684], ["In", 0.75, 0.75, 0.2684], ["As", 0.1142, 0.375, 0.2236], ["As", 0.3858, 0.125, 0.2236], ["As", 0.1142, 0.875, 0.2236], ["As", 0.3858, 0.625, 0.2236], ["As", 0.6142, 0.375, 0.2236], ["As", 0.8858, 0.125, 0.2236], ["As", 0.6142, 0.875, 0.2236], ["As", 0.8858, 0.625, 0.2236], ["Al", 0.0, 0.25, 0.1789], ["In", 0.25, 0.0, 0.1789], ["Al", 0.0, 0.75, 0.1789], ["In", 0.25, 0.5, 0.1789], ["Al", 0.5, 0.25, 0.1789], ["In", 0.75, 0.0, 0.1789], ["Al", 0.5, 0.75, 0.1789], ["In", 0.75, 0.5, 0.1789], ["As", 0.1142, 0.125, 0.1342], ["As", 0.3858, 0.375, 0.1342], ["As", 0.1142, 0.625, 0.1342], ["As", 0.3858, 0.875, 0.1342], ["As", 0.6142, 0.125, 0.1342], ["As", 0.8858, 0.375, 0.1342], ["As", 0.6142, 0.625, 0.1342], ["As", 0.8858, 0.875, 0.1342], ["Al", 0.0056, 0.9976, 0.0914], ["In", 0.25, 0.2547, 0.0863], ["Al", 0.9958, 0.4947, 0.0861], ["In", 0.2523, 0.7477, 0.0916], ["Al", 0.5051, 0.9938, 0.0899], ["In", 0.7572, 0.2459, 0.0884], ["Al", 0.4953, 0.5017, 0.0889], ["In", 0.752, 0.7452, 0.0884], ["As", 0.1102, 0.3775, 0.0355], ["As", 0.3978, 0.1218, 0.0473], ["As", 0.1167, 0.8689, 0.0484], ["As", 0.38, 0.6302, 0.0421], ["As", 0.6173, 0.3817, 0.0473], ["As", 0.9079, 0.1277, 0.0483], ["As", 0.6123, 0.8646, 0.042], ["As", 0.8791, 0.6178, 0.0387], ["Al", 0.041, 0.2154, 0.9877], ["In", 0.2583, 0.9948, 0.0072], ["Al", 0.9934, 0.7617, 0.0011], ["In", 0.1965, 0.5704, 0.0002], ["Al", 0.5439, 0.223, 0.0064], ["In", 0.779, 0.9796, 0.0108], ["Al", 0.4977, 0.743, 0.9935], ["In", 0.7053, 0.5258, 0.9951], ["O", 0.9357, 0.0749, 0.7956], ["O", 0.7143, 0.0737, 0.7541], ["Al", 0.4523, 0.6044, 0.838], ["O", 0.1982, 0.5462, 0.6135], ["O", 0.3526, 0.9596, 0.4776], ["O", 0.7043, 0.4149, 0.6142], ["Al", 0.8855, 0.4313, 0.8401], ["Al", 0.4707, 0.6761, 0.6617], ["O", 0.5046, 0.9429, 0.5732], ["O", 0.6975, 0.4879, 0.7724], ["Al", 0.6443, 0.1997, 0.7517], ["Al", 0.675, 0.7326, 0.8173], ["Al", 0.2207, 0.1246, 0.7378], ["O", 0.7382, 0.4109, 0.8508], ["Al", 0.752, 0.3875, 0.903], ["O", 0.4864, 0.0794, 0.6586], ["Al", 0.0221, 0.5502, 0.7725], ["Al", 0.4937, 0.801, 0.5916], ["O", 0.0662, 0.9401, 0.923], ["Al", 0.4479, 0.1874, 0.691], ["Al", 0.5007, 0.0897, 0.6069], ["Al", 0.6466, 0.5664, 0.6005], ["Al", 0.2313, 0.0478, 0.5901], ["O", 0.9892, 0.7078, 0.6721], ["Al", 0.2232, 0.3402, 0.7155], ["Al", 0.6427, 0.6421, 0.5215], ["Al", 0.9069, 0.9334, 0.5998], ["Al", 0.4374, 0.4483, 0.6601], ["Al", 0.436, 0.377, 0.8657], ["Al", 0.1191, 0.8156, 0.5462], ["Al", 0.1502, 0.2814, 0.5394], ["O", 0.6646, 0.5149, 0.5496], ["Al", 0.7794, 0.1808, 0.9606], ["O", 0.8982, 0.851, 0.9775], ["O", 0.9939, 0.7301, 0.8921], ["O", 0.9137, 0.9137, 0.7359], ["O", 0.4132, 0.8971, 0.873], ["Al", 0.2893, 0.5801, 0.7286], ["O", 0.9381, 0.1505, 0.8844], ["Al", 0.0758, 0.7127, 0.7164], ["Al", 0.7875, 0.4452, 0.7351], ["O", 0.3282, 0.0088, 0.7237], ["O", 0.5477, 0.1009, 0.4968], ["O", 0.4677, 0.3542, 0.473], ["Al", 0.2362, 0.9533, 0.6875], ["O", 0.7214, 0.0915, 0.8478], ["O", 0.3737, 0.7256, 0.6138], ["Al", 0.3874, 0.7771, 0.9065], ["Al", 0.0789, 0.8079, 0.6464], ["Al", 0.9138, 0.9366, 0.9324], ["Al", 0.1927, 0.557, 0.509], ["Al", 0.8719, 0.759, 0.8667], ["O", 0.4576, 0.2995, 0.5428], ["O", 0.7304, 0.9458, 0.524], ["O", 0.674, 0.1532, 0.9972], ["O", 0.11, 0.4404, 0.5231], ["O", 0.1215, 0.4433, 0.7947], ["O", 0.1634, 0.8165, 0.6917], ["O", 0.833, 0.2684, 0.5839], ["O", 0.5309, 0.6916, 0.8034], ["Al", 0.6251, 0.3082, 0.6414], ["O", 0.5787, 0.7009, 0.566], ["Al", 0.7413, 0.3862, 0.557], ["O", 0.9451, 0.4534, 0.7342], ["Al", 0.4214, 0.0461, 0.7673], ["Al", 0.9725, 0.2659, 0.9136], ["Al", 0.5533, 0.211, 0.9212], ["O", 0.7699, 0.7636, 0.6848], ["O", 0.9067, 0.3906, 0.8939], ["Al", 0.3509, 0.3573, 0.5116], ["O", 0.9077, 0.2618, 0.9638], ["Al", 0.8802, 0.8018, 0.7705], ["Al", 0.9983, 0.4278, 0.6836], ["O", 0.3177, 0.5682, 0.8236], ["O", 0.9998, 0.2573, 0.5268], ["O", 0.3595, 0.1273, 0.5881], ["O", 0.4426, 0.4557, 0.9093], ["O", 0.3298, 0.7066, 0.7484], ["O", 0.2621, 0.3472, 0.5675], ["Al", 0.1551, 0.0744, 0.9305], ["Al", 0.2171, 0.964, 0.4965], ["Al", 0.5411, 0.5579, 0.9232], ["Al", 0.5976, 0.163, 0.8374], ["O", 0.1208, 0.0566, 0.4694], ["Al", 0.3861, 0.2788, 0.5905], ["O", 0.9253, 0.3074, 0.8112], ["Al", 0.7667, 0.1395, 0.601], ["O", 0.8266, 0.8899, 0.8924], ["Al", 0.8522, 0.6341, 0.6624], ["O", 0.2652, 0.1044, 0.8797], ["Al", 0.9042, 0.3964, 0.612], ["O", 0.2903, 0.1188, 0.7867], ["Al", 0.9582, 0.1667, 0.8338], ["Al", 0.9672, 0.4039, 0.521], ["O", 0.0994, 0.7018, 0.9696], ["O", 0.8997, 0.8872, 0.4691], ["Al", 0.6088, 0.0076, 0.5389], ["O", 0.4828, 0.6653, 0.8873], ["O", 0.5317, 0.5499, 0.6361], ["O", 0.1159, 0.0876, 0.9866], ["O", 0.1045, 0.228, 0.9339], ["O", 0.3373, 0.3638, 0.6348], ["O", 0.7558, 0.6571, 0.6197], ["Al", 0.692, 0.6836, 0.7206], ["O", 0.5231, 0.2518, 0.6105], ["O", 0.5597, 0.7897, 0.6405], ["Al", 0.1896, 0.403, 0.6185], ["O", 0.287, 0.0073, 0.9451], ["O", 0.458, 0.8962, 0.7788], ["Al", 0.7086, 0.7965, 0.638], ["O", 0.8793, 0.4546, 0.5595], ["O", 0.7687, 0.9076, 0.6126], ["O", 0.864, 0.8534, 0.82], ["O", 0.2071, 0.6774, 0.5407], ["O", 0.7546, 0.6742, 0.8555], ["O", 0.5235, 0.3354, 0.6818], ["O", 0.1078, 0.2119, 0.8275], ["O", 0.8299, 0.0452, 0.953], ["Al", 0.5535, 0.2591, 0.5047], ["O", 0.1363, 0.8363, 0.4912], ["O", 0.7659, 0.7227, 0.5052], ["O", 0.9122, 0.3171, 0.6635], ["O", 0.1421, 0.3944, 0.6752], ["O", 0.3726, 0.5677, 0.6838], ["O", 0.4848, 0.2655, 0.9623], ["O", 0.9876, 0.9266, 0.6464], ["Al", 0.9863, 0.2026, 0.5777], ["O", 0.5427, 0.7048, 0.7148], ["O", 0.7224, 0.1915, 0.6497], ["O", 0.316, 0.327, 0.8351], ["O", 0.7439, 0.2979, 0.724], ["O", 0.2456, 0.2568, 0.4981], ["Al", 0.2701, 0.4452, 0.8031], ["O", 0.2057, 0.9465, 0.5504], ["O", 0.2267, 0.975, 0.6361], ["O", 0.5659, 0.6251, 0.9719], ["O", 0.9577, 0.8584, 0.5549], ["Al", 0.2424, 0.6696, 0.5943], ["O", 0.5305, 0.2632, 0.8709], ["O", 0.9328, 0.5461, 0.8142], ["O", 0.5148, 0.4673, 0.8316], ["O", 0.7407, 0.7391, 0.7672], ["O", 0.4927, 0.0706, 0.818], ["O", 0.5151, 0.0739, 0.9099], ["O", 0.9341, 0.5144, 0.6452], ["O", 0.1218, 0.0362, 0.7099], ["O", 0.905, 0.0807, 0.5933], ["Al", 0.8406, 0.8533, 0.5175], ["Al", 0.64, 0.4123, 0.8113], ["O", 0.6412, 0.8736, 0.8343], ["O", 0.1125, 0.5957, 0.4647], ["O", 0.131, 0.7736, 0.5998], ["O", 0.6829, 0.493, 0.9304], ["O", 0.6231, 0.2675, 0.7982], ["O", 0.7042, 0.2561, 0.9228], ["Al", 0.8546, 0.0475, 0.7547], ["O", 0.1309, 0.1524, 0.5738], ["O", 0.4295, 0.811, 0.9557], ["O", 0.5046, 0.1545, 0.7392], ["Al", 0.8243, 0.2221, 0.6873], ["O", 0.9106, 0.4297, 0.4721], ["Al", 0.3795, 0.0241, 0.9032], ["O", 0.7641, 0.5593, 0.7008], ["Al", 0.7655, 0.9532, 0.8487], ["Al", 0.1102, 0.7798, 0.918], ["Al", 0.2527, 0.1818, 0.8345], ["O", 0.6964, 0.3036, 0.5123], ["Al", 0.9861, 0.9905, 0.6959], ["O", 0.2455, 0.7518, 0.9039], ["Al", 0.5023, 0.9244, 0.8307], ["O", 0.1375, 0.5838, 0.7295], ["O", 0.1295, 0.2546, 0.7454], ["Al", 0.0635, 0.3077, 0.7894], ["O", 0.5632, 0.6036, 0.4801], ["O", 0.3042, 0.2211, 0.7036], ["Al", 0.4616, 0.7552, 0.7592], ["O", 0.3019, 0.4361, 0.7479], ["O", 0.3304, 0.5021, 0.4973], ["O", 0.0478, 0.3382, 0.6011], ["O", 0.988, 0.7032, 0.7593], ["O", 0.8996, 0.1081, 0.7056], ["O", 0.6397, 0.1043, 0.5779]]}, "definitions": "The barrier for holes is the channel's valence edge less the insulator's, and that for electrons is the insulator's conduction edge less the channel's. By our own rule, the glass's valence edge passes over one filled level for every 20 anions, which in oxides usually puts it 0.2 to 0.7 eV under the highest, and with nitrogen can put it further. Its conduction edge passes over up to as many empty levels that are spread over fewer than ten atoms.", "run_times": ["r²SCAN and HSE06 on the channel's crystal in our DFT code (8 atoms): 322 s on 16 vCPUs (Intel Xeon).", "melt, quench and vibrations of the glass with PET-MAD, 6 runs (125 atoms): 1,840 to 2,189 s each on 4 vCPUs (Intel Xeon).", "r²SCAN relaxation of the glass in our DFT code, 6 runs (125 atoms): 111 to 282 s each on 16 vCPUs (AMD EPYC, Intel Xeon).", "levels of the glass in our DFT code, once with HSE06 and twice with dielectric-dependent PBE0, 6 runs (125 atoms): 141 to 354 s each on 16 vCPUs (AMD EPYC, Intel Xeon).", "melt and quench of the insulator on the channel with PET-MAD, 10 runs (270 atoms): 709 to 1,705 s each on 16 vCPUs (AMD EPYC, Intel Xeon).", "r²SCAN relaxation of the stack in our DFT code, 10 runs (270 atoms): 122 to 547 s each on 16 vCPUs (AMD EPYC, Intel Xeon)."]}